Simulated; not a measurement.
{"formula": "Ca3MoO6", "space_group": "P2_1/c", "property": "Seebeck coefficient against doping and temperature", "of": {"carriers": "holes"}, "method": {"name": "Boltzmann equation at a constant relaxation time, on HSE06's bands with spin–orbit coupling, as our own script fitted them to its levels and r²SCAN's", "program": "The DFT code and BoltzTraP2 26.3.1", "known_error": "In our only tests with gaps over 1 eV in r²SCAN, on three oxides and TiCoSb, whose gaps reach 2.2 eV, it fell short of all 14 measured coefficients, typically by a third."}, "notes": ["BoltzTraP2 interpolated the bands from 200 k-points that symmetry leaves distinct, and misses further points near the edges by about 2 meV.", "Each mass is that of one parabolic band with as many holes and the same conductivity or Seebeck coefficient.", "The values without an axis are for grains of all orientations side by side. In so low a symmetry the axes are the conductivity's principal ones, which are found anew at each doping and temperature.", "While one sign of carrier conducts, the coefficient depends on how the relaxation time changes with energy, and not on its length. The second set of values has scattering in proportion to the density of states, which in doped crystals missed measurements by more, nearly always falling short, and sometimes had the wrong sign.", "Doping only moves the Fermi level in the static crystal's bands, which is crude at 10²¹ per cm³. Phonon drag and polarons are left out, and whether the crystal can be so doped or so heated isn't calculated.", "The remaining notes are on the crystal's structure and ground state.", "The gap in r²SCAN is typically 20 to 30% too narrow, by our tests."], "caution": "Some of these results are doubtful; see the notes after them.", "structure": {"cell": {"a": 5.513, "b": 5.811, "c": 9.677, "beta": 124.51}, "sites": [["Ca", "2a", 0, 0, 0], ["Ca", "4e", 0.2262, 0.0601, 0.7433], ["Mo", "2d", 0.5, 0, 0.5], ["O", "4e", 0.1657, 0.1753, 0.4492], ["O", "4e", 0.2607, 0.725, 0.4279], ["O", "4e", 0.3914, 0.054, 0.2753]], "relaxed_in": "r²SCAN", "starting_structure": "a calculated one from the Alexandria database"}, "values": {"net_doping_per_cm3": [1e+18, 1e+19, 1e+20, 1e+21], "seebeck_coefficient_microvolt_per_K": {"300 K": [782, 584, 386, 195], "600 K": [834, 636, 437, 238], "900 K": [860, 662, 464, 264]}, "seebeck_coefficient_with_scattering_by_density_of_states_microvolt_per_K": {"300 K": [716, 518, 322, 151], "600 K": [814, 616, 418, 225], "900 K": [851, 653, 455, 258]}, "seebeck_coefficient_by_axis_microvolt_per_K": {"best conducting": {"300 K": [772, 574, 376, 185], "600 K": [826, 627, 429, 230], "900 K": [849, 651, 452, 252]}, "second": {"300 K": [810, 611, 413, 213], "600 K": [845, 646, 448, 247], "900 K": [871, 673, 474, 275]}, "third": {"300 K": [791, 593, 396, 208], "600 K": [851, 653, 455, 256], "900 K": [882, 684, 486, 287]}}, "conductivity_over_relaxation_time_1e18_per_ohm_m_s": {"300 K": [0.0049, 0.049, 0.48, 4.5], "600 K": [0.0036, 0.036, 0.36, 3.4], "900 K": [0.0028, 0.028, 0.28, 2.7]}, "conductivity_over_relaxation_time_by_axis_1e18_per_ohm_m_s": {"best conducting": {"300 K": [0.0096, 0.096, 0.95, 8.6], "600 K": [0.0065, 0.065, 0.65, 6.1], "900 K": [0.0049, 0.049, 0.49, 4.6]}, "second": {"300 K": [0.0029, 0.029, 0.29, 3.0], "600 K": [0.0025, 0.025, 0.25, 2.4], "900 K": [0.002, 0.02, 0.2, 2.0]}, "third": {"300 K": [0.0021, 0.021, 0.21, 2.0], "600 K": [0.0017, 0.017, 0.17, 1.7], "900 K": [0.0015, 0.015, 0.15, 1.4]}}, "fermi_level_below_the_valence_band_top_eV": {"300 K": [-0.17, -0.11, -0.05, 0.02], "600 K": [-0.4, -0.28, -0.16, -0.04], "900 K": [-0.65, -0.47, -0.29, -0.1]}, "conductivity_mass_in_electron_masses": {"300 K": [5.8, 5.8, 5.8, 6.2], "600 K": [7.9, 7.9, 7.9, 8.3], "900 K": [10, 10, 10, 11]}, "seebeck_mass_in_electron_masses": {"300 K": [9.4, 9.4, 9.4, 9.2], "600 K": [7.0, 7.0, 7.0, 6.6], "900 K": [5.7, 5.7, 5.7, 5.5]}, "highest_power_factor_over_relaxation_time_1e10_W_per_m_K2_s": {"300 K": 17, "600 K": 19, "900 K": 19}, "doping_at_that_power_factor_per_cm3": {"300 K": 1e+21, "600 K": 1e+21, "900 K": 1e+21}, "seebeck_coefficient_at_that_power_factor_microvolt_per_K": {"300 K": 195, "600 K": 238, "900 K": 264}, "gap_of_these_bands_eV": 3.79}, "ground_state": {"method": "r²SCAN", "program": "dft", "energy_above_hull_meV_per_atom": 8, "magnetic_order": "none"}, "notes_on_the_results": {"notes": ["The holes are so heavy that they may hop rather than move in bands, which the calculation assumes.", "The bands are r²SCAN's, corrected by a fit to HSE06's own levels at 38 k-points. Near the edges the fit misses a point that is left out of it by about 4 meV, on average.", "The bands have a gap of 3.79 eV, against a gap of 2.77 eV in r²SCAN with spin–orbit coupling.", "Within 0.3 eV of their top, the valence bands have maxima at the zone-boundary point k = (0.5, 0, 0) (one valley), at the zone-boundary point k = (0, 0.5, 0.5) (one valley, 0.04 eV lower), at the zone-boundary point k = (0.5, 0, 0) (one valley, 0.21 eV lower), at the zone-boundary point k = (0, 0.5, 0) (one valley, 0.27 eV lower) and further off at other points. Here k is in the reciprocal axes of the conventional cell. Valleys with a barrier of under 15 meV between them count as one.", "The highest power factor is sought among the dopings of 10¹⁷ to 10²¹ per cm³ that give the coefficient the carriers' own sign, and leave the Fermi level within 0.5 eV of the gap. At 300, 600 and 900 K it is still rising at one of those limits.", "The remaining notes are on the crystal's structure and ground state.", "The crystal lies 8 meV per atom above another structure of this formula, one from Alexandria in space group R-3."]}, "run_times": {"this_property": ["r²SCAN+SOC single point with band energies, 5 runs (20 atoms, 36 k-points): from 15 s (bands at 8 k-points) to 45 s (bands at 67 k-points) on 16 vCPUs (AMD EPYC), summing to 3.0 min.", "Gaussian-process model of a hybrid's correction to the bands, 3 runs: 2 s each on 4 vCPUs (AMD EPYC), summing to 6 s.", "HSE06+SOC single point with band energies, 3 runs (20 atoms, 18 k-points, light settings): from 1.9 min (bands at 9 k-points) to 2.7 min (bands at 12 k-points) on 16 vCPUs (AMD EPYC), summing to 6.5 min.", "BoltzTraP2, band interpolation and Boltzmann transport (20 atoms, 22 bands, 200 irreducible k-points): 6 s on 4 vCPUs (AMD EPYC).", "BoltzTraP2, band interpolation and search for valleys (20 atoms, 22 bands, 200 irreducible k-points): 2 s on 4 vCPUs (AMD EPYC).", "Together these used 2.5 vCPU-hours."]}}